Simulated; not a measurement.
{"formula": "Sr2RuPt3Ge4", "space_group": "P-4m2", "property": "Bader charges", "method": {"name": "r²SCAN, with Bader's analysis of the density", "program": "our DFT code", "known_error": "In our tests on over 100 crystals, our DFT code's and VASP's mean charges of an element differed by 0.01 e in the median, and by about 0.3 e at most, in perchlorates, where our DFT code's match a calculation with all the electrons."}, "notes": ["Sites are numbered by element in the order of the structure's list, and are given only where an element's atoms differ by 0.05 e or more.", "A Bader charge is not an oxidation state: in a salt it's usually smaller, and in an alloy it also counts how the atoms share the space.", "Our own script averages the atoms' charges, and gives any maximum of the density on a bond between two like atoms of a non-metal or metalloid to those atoms.", "Electrons between the atoms, as in an electride, count as an atom's unless the density has a maximum there.", "The values leave out spin–orbit coupling."], "values": {"mean_charges_e": {"Sr": 1.42, "Ru": -0.37, "Pt": -1.15, "Ge": 0.25}, "charges_of_unlike_sites_e": {"Pt1": -0.97, "Pt2": -1.24, "Ge1": 0.36, "Ge2": 0.35, "Ge3": 0.14}, "mean_basin_volumes_Å3": {"Sr": 17.4, "Ru": 19.9, "Pt": 24.2, "Ge": 16.4}}, "structure": {"cell": {"a": 4.305, "c": 10.409}, "sites": [["Sr", "2g", 0, 0.5, 0.2521], ["Ru", "1a", 0, 0, 0], ["Pt", "1b", 0.5, 0.5, 0], ["Pt", "2g", 0, 0.5, 0.6271], ["Ge", "1c", 0.5, 0.5, 0.5], ["Ge", "1d", 0, 0, 0.5], ["Ge", "2g", 0, 0.5, 0.8754]], "relaxed_in": "r²SCAN", "starting_structure": "a calculated one from the Alexandria database"}, "ground_state": {"method": "r²SCAN", "program": "our DFT code", "energy_above_hull_meV_per_atom": 0, "magnetic_order": "none"}, "run_times": {"this_property": ["Our DFT code, r²SCAN single point with Bader charges (10 atoms, 432 k-points): 44 s on 4 vCPUs (AMD EPYC)."]}}